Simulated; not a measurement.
{"material": "amorphous SiO₂/largely crystalline HfO₂ with an oxide layer of 75% B and 25% In", "family": "dipole layers between amorphous silica and largely crystalline hafnia", "design": {"dopant": "B", "codopant": "In", "share": 25}, "added_cations_1e14_per_cm2": {"B": 5.44, "In": 1.81}, "method": "Learned potentials made this structure. NEP89 quenched the two films, and PET-MAD relaxed them, and then, with every mass set to 25 u, melted the middle of the stack at 5000 K, held it at 3200 K for 4.5 ps, cooled it to 1400 K in 9 ps and then to 100 K, and relaxed it. r²SCAN at 500 eV (PAW, Γ point, dipole correction) then relaxed it for up to 12 steps, towards 0.12 eV/Å. Atoms tagged 0 stayed where the potentials put them, and those tagged 2 moved as one body. The undoped stacks' and crystalline oxides' values were calculated beforehand in the DFT code, with the same PAW files. A threshold shift is the vacuum step of a blank, which is the same stack with a layer of HfO₂, less this stack's.", "check_against_measurements": "This method missed its check: for six elements, differences between mean shifts were 0.32 V off, where 0.25 was allowed and predicting no change gives 0.44. That supports a large change's direction, and not its size. The other quantities are unchecked. No measured shift was compared for B. No measured shift was compared for In.", "limits": "There is no silicon channel, gate metal or fixed charge, and the layer was put at the interface by hand. The potentials have no explicit long-range electrostatics. PET-MAD's energies favour large dipoles more than r²SCAN's do, so it probably exaggerates differences between layers. The slab's free faces can set its gap. The melt's height is fixed by an assumed volume for each oxide, which the added thickness mostly repeats.", "note": "This is one small glass. Its step scatters from glass to glass by 0.6 to 1.2 V, depending on the layer, so only the mean of many is a prediction. A state's shares are as the DFT code divides it among the atoms, and another division would give other shares.", "zero_of_the_shifts": "The blank only adds HfO₂ to HfO₂, which should shift nothing, yet its vacuum step lies 0.26 ± 0.05 V from that of the stack with no layer, for an unknown cause. So the zero of these shifts is unsure by about that much, and those from the blank were mostly more negative than the measured ones. This layer's mean shift is negative from the blank and positive from the stack with no layer, so the calculation doesn't show which way it moves a threshold.", "threshold_shift_of_all_cells_V": {"mean": -0.153, "standard_error": 0.076, "cells": 126, "mean_from_the_stack_with_no_layer": 0.111}, "r2SCAN": {"vacuum_step_hafnia_less_silica_eV": -1.524, "slab_gap_eV": 3.613, "highest_filled_state_shares": {"Si": 0.0, "O": 0.94, "Hf": 0.05, "In": 0.0, "B": 0.0}, "lowest_empty_state_shares": {"Si": 0.0, "O": 0.52, "Hf": 0.08, "In": 0.37, "B": 0.03}, "threshold_shift_V": -0.019, "largest_force_left_eV_per_angstrom": 0.112, "dopants": {"B": {"effective_coordination_number": 2.91, "oxygen_bond_angstrom": 1.374, "share_of_its_oxygens_on_Si": 0.0, "share_of_its_oxygens_on_Hf": 0.69}, "In": {"effective_coordination_number": 3.87, "oxygen_bond_angstrom": 2.082, "share_of_its_oxygens_on_Si": 0.11, "share_of_its_oxygens_on_Hf": 0.33}}, "Si_O_Si_bridges": 47, "oxygens_on_one_Si": 2, "O_O_bonds": 0}, "structure_from_the_learned_potentials": {"cell_angstrom": [10.5, 10.5, 29.0], "elements": "Si O Si Si Si O O O O Si O O Si O O O O O Si O O Si O O Si Si O Si O Si O O O O Si O O Si O Si O O O Si Si O Si Si Si O Si O O O Si O O O O O O O O Si O O O O O Si O O Hf O Hf O O O O O O Hf O O O Hf Hf O Hf O O Hf Hf Hf O O Hf O Hf O O Hf Hf Hf O Hf O O O Hf O O Hf Hf Hf O O O O O O Hf O O Hf O O O O O O O O O O Hf O O Hf Hf O O O O O In B O O O O O O In B B B O O O O B B O", "tags": "00001001110001000001110011011001110110111000011011000011100110111100100022121212221221212222211121112112212222112212212112211122222111111211111111111111111111111111", "positions_angstrom": [[8.664, 9.329, 6.371], [10.185, 8.838, 6.31], [7.684, 6.596, 6.224], [7.259, 2.282, 8.65], [6.675, 9.217, 11.123], [2.057, 10.131, 6.292], [5.978, 1.662, 7.856], [2.754, 5.231, 11.144], [4.095, 7.048, 12.469], [2.765, 2.362, 9.232], [9.453, 3.037, 5.377], [3.985, 9.291, 7.767], [4.941, 5.082, 6.397], [9.92, 10.145, 9.783], [10.035, 4.465, 7.626], [1.264, 8.725, 8.356], [8.048, 9.364, 7.891], [1.68, 3.224, 8.424], [7.469, 8.053, 8.691], [3.467, 9.552, 12.79], [3.614, 7.444, 9.872], [1.94, 9.756, 12.346], [6.226, 5.941, 5.881], [8.746, 0.332, 5.761], [5.245, 4.368, 9.333], [3.942, 6.316, 11.044], [8.416, 2.32, 7.535], [8.931, 0.588, 10.679], [4.124, 3.197, 9.519], [5.539, 1.998, 6.311], [4.389, 0.881, 6.04], [0.651, 5.981, 12.502], [0.106, 7.737, 10.57], [7.898, 1.471, 9.836], [3.386, 0.126, 7.082], [2.048, 1.9, 10.592], [0.452, 4.821, 10.093], [2.026, 5.938, 6.245], [7.83, 10.296, 11.578], [4.612, 8.436, 13.148], [6.723, 3.705, 9.229], [6.88, 1.986, 5.388], [7.811, 8.13, 5.623], [4.512, 8.522, 9.069], [0.859, 4.606, 8.54], [9.931, 1.583, 11.478], [0.988, 1.919, 11.811], [1.22, 8.806, 6.734], [1.24, 4.851, 11.525], [5.214, 5.429, 10.559], [9.922, 4.499, 5.998], [8.8, 5.603, 5.602], [1.813, 5.718, 7.846], [5.887, 7.891, 8.55], [10.499, 7.451, 12.182], [1.058, 3.454, 12.337], [6.088, 8.708, 12.526], [4.932, 5.23, 8.001], [3.539, 5.602, 5.779], [1.847, 9.678, 10.718], [1.474, 0.749, 12.837], [0.9, 5.006, 5.481], [5.304, 9.537, 10.221], [0.646, 9.068, 9.81], [7.647, 8.178, 10.281], [9.004, 7.282, 12.706], [4.967, 3.49, 6.087], [1.839, 7.519, 5.992], [0.904, 8.619, 12.903], [8.409, 1.913, 5.964], [7.998, 6.759, 7.839], [3.024, 1.074, 8.325], [6.197, 5.254, 22.097], [7.309, 3.504, 21.806], [2.134, 8.727, 18.138], [10.03, 0.002, 21.609], [8.66, 5.446, 19.64], [7.64, 1.755, 23.62], [6.523, 3.42, 14.818], [4.831, 1.752, 23.572], [10.029, 3.497, 21.605], [3.533, 0.001, 23.195], [6.024, 8.451, 20.024], [2.061, 0.001, 21.803], [7.311, 0.006, 21.807], [5.072, 9.908, 16.193], [0.946, 1.751, 22.086], [5.919, 5.144, 19.943], [0.947, 8.752, 22.088], [2.389, 8.752, 23.618], [2.388, 1.754, 23.612], [8.785, 3.502, 23.193], [0.947, 5.25, 22.087], [9.79, 3.746, 19.491], [0.368, 3.909, 17.719], [3.317, 9.642, 16.862], [6.198, 8.756, 22.095], [8.747, 8.875, 19.557], [9.888, 7.118, 19.463], [8.706, 7.48, 15.396], [4.781, 0.004, 21.612], [4.522, 7.026, 19.476], [1.966, 5.421, 18.163], [8.784, 0.004, 23.195], [7.642, 5.253, 23.623], [6.777, 1.777, 17.87], [10.083, 1.752, 23.565], [4.832, 5.253, 23.571], [2.06, 7.002, 21.805], [6.195, 1.755, 22.096], [1.818, 0.25, 18.972], [0.133, 9.809, 17.459], [3.534, 7.001, 23.197], [3.531, 3.502, 23.196], [10.181, 10.377, 19.376], [10.028, 7.0, 21.605], [4.831, 8.751, 23.568], [0.754, 2.027, 16.264], [2.388, 5.251, 23.617], [5.972, 6.962, 17.993], [6.008, 2.015, 19.754], [8.787, 7.002, 23.196], [7.641, 8.758, 23.622], [8.7, 0.811, 18.171], [4.573, 3.463, 19.587], [5.561, 3.688, 17.71], [4.78, 7.002, 21.612], [10.083, 5.25, 23.562], [4.78, 3.502, 21.613], [2.06, 3.503, 21.8], [10.083, 8.747, 23.564], [9.08, 9.855, 15.048], [0.706, 8.676, 19.95], [3.322, 8.533, 19.653], [2.393, 3.847, 16.666], [7.09, 8.67, 18.42], [0.688, 5.278, 19.896], [7.309, 7.005, 21.812], [9.695, 0.731, 16.343], [7.126, 5.209, 18.275], [3.202, 6.906, 17.695], [0.718, 7.019, 17.952], [8.088, 3.341, 18.492], [0.575, 1.947, 19.821], [4.474, 4.39, 14.304], [8.401, 5.678, 13.748], [8.37, 6.679, 16.462], [8.086, 2.089, 15.974], [2.901, 2.411, 19.143], [4.828, 8.594, 14.722], [7.166, 9.074, 16.228], [3.393, 5.168, 19.532], [6.066, 10.346, 18.009], [4.356, 3.242, 15.926], [1.892, 1.539, 19.254], [5.827, 4.452, 14.098], [1.153, 3.182, 16.805], [6.443, 5.385, 13.381], [8.87, 3.757, 14.383], [7.838, 5.463, 16.296], [8.5, 7.124, 17.77], [8.305, 8.848, 15.489], [7.874, 3.122, 15.026], [5.206, 1.409, 16.244]]}, "structure_after_r2SCAN": {"cell_angstrom": [10.5, 10.5, 29.0], "elements": "Si O Si Si Si O O O O Si O O Si O O O O O Si O O Si O O Si Si O Si O Si O O O O Si O O Si O Si O O O Si Si O Si Si Si O Si O O O Si O O O O O O O O Si O O O O O Si O O Hf O Hf O O O O O O Hf O O O Hf Hf O Hf O O Hf Hf Hf O O Hf O Hf O O Hf Hf Hf O Hf O O O Hf O O Hf Hf Hf O O O O O O Hf O O Hf O O O O O O O O O O Hf O O Hf Hf O O O O O In B O O O O O O In B B B O O O O B B O", "tags": "00001001110001000001110011011001110110111000011011000011100110111100100022121212221221212222211121112112212222112212212112211122222111111211111111111111111111111111", "positions_angstrom": [[8.664, 9.329, 6.371], [10.185, 8.838, 6.31], [7.684, 6.596, 6.224], [7.259, 2.282, 8.65], [6.672, 9.205, 11.134], [2.057, 10.131, 6.292], [5.978, 1.662, 7.856], [2.744, 5.236, 11.149], [4.073, 7.069, 12.457], [2.772, 2.368, 9.226], [9.453, 3.037, 5.377], [3.985, 9.291, 7.767], [4.941, 5.082, 6.397], [9.901, 10.136, 9.759], [10.035, 4.465, 7.626], [1.264, 8.725, 8.356], [8.048, 9.364, 7.891], [1.68, 3.224, 8.424], [7.469, 8.053, 8.691], [3.472, 9.577, 12.744], [3.609, 7.441, 9.863], [1.938, 9.777, 12.334], [6.226, 5.941, 5.881], [8.746, 0.332, 5.761], [5.244, 4.372, 9.335], [3.93, 6.32, 11.04], [8.416, 2.32, 7.535], [8.93, 0.58, 10.668], [4.13, 3.197, 9.519], [5.539, 1.998, 6.311], [4.389, 0.881, 6.04], [0.653, 6.001, 12.505], [0.094, 7.752, 10.597], [7.899, 1.474, 9.836], [3.386, 0.126, 7.082], [2.065, 1.913, 10.594], [0.446, 4.83, 10.09], [2.026, 5.938, 6.245], [7.83, 10.288, 11.57], [4.59, 8.451, 13.148], [6.722, 3.703, 9.234], [6.88, 1.986, 5.388], [7.811, 8.13, 5.623], [4.512, 8.522, 9.069], [0.859, 4.606, 8.54], [9.945, 1.564, 11.463], [0.995, 1.93, 11.799], [1.22, 8.806, 6.734], [1.226, 4.866, 11.524], [5.206, 5.427, 10.571], [9.922, 4.499, 5.998], [8.8, 5.603, 5.602], [1.813, 5.718, 7.846], [5.887, 7.891, 8.55], [10.496, 7.468, 12.211], [1.047, 3.463, 12.331], [6.078, 8.722, 12.549], [4.932, 5.23, 8.001], [3.539, 5.602, 5.779], [1.821, 9.698, 10.712], [1.499, 0.775, 12.835], [0.9, 5.006, 5.481], [5.302, 9.525, 10.233], [0.632, 9.067, 9.806], [7.636, 8.158, 10.288], [9.014, 7.316, 12.784], [4.967, 3.49, 6.087], [1.839, 7.519, 5.992], [0.908, 8.645, 12.915], [8.409, 1.913, 5.964], [7.998, 6.759, 7.839], [3.024, 1.074, 8.325], [5.835, 5.222, 22.208], [6.947, 3.472, 21.918], [1.842, 8.705, 18.219], [9.668, -0.03, 21.72], [8.35, 5.437, 19.665], [7.277, 1.723, 23.732], [6.322, 3.543, 14.985], [4.468, 1.72, 23.684], [9.667, 3.465, 21.716], [3.171, -0.03, 23.307], [5.7, 8.429, 20.122], [1.699, -0.031, 21.915], [6.948, -0.026, 21.918], [4.798, 9.914, 16.247], [0.583, 1.719, 22.197], [5.582, 5.106, 20.07], [0.585, 8.72, 22.199], [2.027, 8.721, 23.729], [2.026, 1.722, 23.723], [8.423, 3.47, 23.305], [0.585, 5.218, 22.198], [9.487, 3.721, 19.594], [0.09, 3.842, 17.846], [3.05, 9.56, 16.904], [5.836, 8.724, 22.206], [8.421, 8.862, 19.737], [9.586, 7.105, 19.553], [8.362, 7.434, 15.467], [4.419, -0.028, 21.724], [4.219, 7.006, 19.57], [1.677, 5.388, 18.258], [8.422, -0.028, 23.306], [7.279, 5.221, 23.734], [6.45, 1.736, 17.99], [9.721, 1.721, 23.676], [4.469, 5.221, 23.682], [1.697, 6.97, 21.916], [5.833, 1.723, 22.207], [1.507, 0.217, 19.058], [-0.181, 9.776, 17.569], [3.171, 6.969, 23.308], [3.169, 3.47, 23.307], [9.847, 10.336, 19.481], [9.666, 6.969, 21.716], [4.469, 8.719, 23.679], [0.465, 1.97, 16.385], [2.026, 5.22, 23.728], [5.734, 6.923, 18.11], [5.65, 1.97, 19.852], [8.425, 6.97, 23.307], [7.279, 8.726, 23.733], [8.35, 0.726, 18.25], [4.228, 3.432, 19.708], [5.241, 3.659, 17.83], [4.418, 6.97, 21.723], [9.721, 5.218, 23.673], [4.418, 3.47, 21.724], [1.698, 3.472, 21.911], [9.721, 8.715, 23.675], [8.824, 9.807, 15.122], [0.39, 8.652, 20.053], [3.006, 8.503, 19.744], [2.107, 3.799, 16.76], [6.807, 8.674, 18.541], [0.363, 5.259, 20.002], [6.947, 6.973, 21.923], [9.386, 0.691, 16.441], [6.778, 5.122, 18.394], [2.935, 6.859, 17.8], [0.444, 6.982, 18.059], [7.769, 3.255, 18.669], [0.24, 1.902, 19.933], [4.313, 4.623, 14.541], [8.29, 5.762, 13.832], [8.127, 6.688, 16.614], [7.865, 2.134, 16.066], [2.555, 2.389, 19.266], [4.717, 8.62, 14.732], [6.907, 9.1, 16.327], [3.066, 5.141, 19.655], [5.73, 10.315, 18.087], [4.093, 3.27, 15.986], [1.554, 1.501, 19.36], [5.667, 4.64, 14.329], [0.876, 3.126, 16.922], [6.299, 5.59, 13.636], [8.678, 3.84, 14.513], [7.697, 5.425, 16.555], [8.299, 7.287, 17.839], [8.016, 8.824, 15.567], [7.671, 3.208, 15.159], [4.927, 1.419, 16.308]]}, "run_times": ["melt and quench of 2 cells with the learned potential PET-MAD, 64 runs (164 atoms): 2,029 to 5,369 s each on 4 vCPUs (AMD EPYC, Intel Xeon).", "r²SCAN relaxation, 127 runs (164 atoms): 110 to 740 s each on 16 vCPUs (AMD EPYC, Intel Xeon).", "HSE06 single point, 4 runs (164 atoms): 589 to 679 s each on 16 vCPUs (AMD EPYC)."]}